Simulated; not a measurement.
{"formula": "K3HgZn2F9", "space_group": "P-3m1", "property": "effective masses", "method": {"name": "r²SCAN without spin–orbit coupling or phonons, as the bare bands' conductivity masses, averaged over each edge's carriers at 300 K", "program": "The DFT code and BoltzTraP2 26.3.1", "known_error": "In our tests against HSE06 with spin–orbit coupling, r²SCAN's mean masses were 8% off for the electrons of 12 semiconductors and 13% off for the holes of nine, which were mostly too light."}, "notes": ["A carrier's mass is the harmonic mean over directions.", "The distance to the next band is the least at one k-point, among the states within 0.1 eV of the edge.", "Spin–orbit coupling on its heavy atoms can change the masses markedly.", "The remaining notes are on the crystal's structure and ground state.", "The gap of a halide in r²SCAN is typically 25 to 35% too narrow, by our tests."], "values": {"electron_mass_mₑ": 0.54, "electron_masses_by_direction_mₑ": {"in the ab plane": 0.52, "along c": 0.59}, "electron_density_of_states_mass_mₑ": 0.53, "effective_density_of_conduction_states_at_300_K_per_cm3": 9.7e+18, "conduction_bottom_at": "Γ", "distance_to_the_next_conduction_band_eV": 3.54, "hole_mass_mₑ": 1.1, "hole_masses_by_direction_mₑ": {"in the ab plane": 1.2, "along c": 1.1}, "hole_density_of_states_mass_mₑ": 7.5, "effective_density_of_valence_states_at_300_K_per_cm3": 5.2e+20, "valence_top_at": "A", "distance_to_the_next_valence_band_eV": 0.0}, "structure": {"cell": {"a": 5.889, "c": 7.385}, "sites": [["K", "1a", 0, 0, 0], ["K", "2d", "1/3", "2/3", 0.321], ["Hg", "1b", 0, 0, 0.5], ["Zn", "2d", "1/3", "2/3", 0.8486], ["F", "3e", 0.5, 0, 0], ["F", "6i", 0.1749, 0.8251, 0.6886]], "relaxed_in": "r²SCAN", "starting_structure": "a calculated one from the Alexandria database"}, "ground_state": {"method": "r²SCAN", "program": "dft", "energy_above_hull_meV_per_atom": 21, "magnetic_order": "none"}, "notes_on_the_results": {"notes": ["Two bands meet at the valence top, to within 5 meV."]}, "run_times": {"this_property": ["r²SCAN single point with band energies, 2 runs (15 atoms, 48 k-points): 11 s (bands at 38 k-points) and 11 s (bands at 1 k-point) on 4 vCPUs (Intel Xeon).", "r²SCAN single point with band energies, 5 runs (15 atoms, 48 k-points): from 6 s to 19 s (both of those: bands at 320 k-points) on 16 vCPUs, summing to 62 s.", "BoltzTraP2, band interpolation and Boltzmann transport (15 atoms, 3 bands, 600 irreducible k-points): 20 s on 4 vCPUs (AMD EPYC).", "Together these used 19 vCPU-minutes."]}}